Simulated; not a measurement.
{"formula": "YSb3", "space_group": "Pmm2", "property": "orbital make-up of the electronic states", "method": {"name": "r²SCAN+rVV10, with Löwdin's projections of the states", "program": "our DFT code", "known_error": "In our tests on 61 crystals, our DFT code and VASP agreed within 0.05 eV on a centre and 1 point on a share nine times in ten, but another choice of orbitals often changes a share by 10 to 60% of itself, and typically moves a centre by 0.1 eV, or by 0.3 for an early metal's d and 0.7 for a metal's p."}, "notes": ["Our DFT code projects the states on free atoms' orbitals, made orthogonal by Löwdin's method, and our own script averages over energy, so counts and shares are approximate.", "A shell's centre is the mean energy of the middle 80% of its filled states, over all its element's atoms, and its marks are the means around their 10% and 90% points. Its count includes its share of the bonds, so a formally empty shell has one too.", "Energies are from the Fermi level, and states are counted down to −17 eV. A shell may have gaps between its marks, so its centre is a mean and needn't be a level. Weight in a distant band can pull a mark far out, and the centre too.", "Densities of states are of both spins, and are converged to about 5%, except beside narrow peaks and in dips. Those at the Fermi level are averaged over about 0.1 eV, so beside a steep edge they take in its tail.", "The rest of the states lies in shells that aren't named, such as most elements' outer s, or in no orbital, as between the atoms. Most metals' empty p shells aren't projected on, so their neighbours' counts and shares take in part of that weight.", "The d shell of Y is wide enough to take in part of the neighbours' states, so its weight in the filled states and at the Fermi level can be too high.", "These states are calculated without spin–orbit coupling, which would split Sb 5p."], "caution": "Some of these results are doubtful; see the notes after them.", "values": {"filled_shells": {"Y 4d": {"electrons_per_atom": 1.9, "centre_eV": -2.76, "lower_mark_eV": null, "upper_mark_eV": -1.0}, "Sb 5s": {"electrons_per_atom": 1.7, "centre_eV": -9.26, "lower_mark_eV": -11.5, "upper_mark_eV": -4.7}, "Sb 5p": {"electrons_per_atom": 3.4, "centre_eV": -2.78, "lower_mark_eV": -6.4, "upper_mark_eV": -1.0}}, "states_at_the_fermi_level_per_eV_per_atom": 0.049, "mean_states_per_eV_per_atom_in_ranges_from_the_fermi_level": {"−1.5 to 0 eV": 0.45, "−0.3 to 0 eV": 0.034, "0 to 0.3 eV": 0.048, "0 to 1.5 eV": 0.45}, "shares_at_the_fermi_level_percent": {"Sb 5p": 75, "Y 4d": 12, "Sb 5s": 10, "the rest": 3}, "states_at_the_fermi_level_per_eV_per_atom_of_its_element": {"Y 4d": 0.024, "Sb 5s": 0.006, "Sb 5p": 0.049}}, "structure": {"cell": {"a": 4.352, "b": 6.187, "c": 4.472}, "sites": [["Y", "1a", 0, 0, 0], ["Sb", "1b", 0, 0.5, 0.0944], ["Sb", "1c", 0.5, 0, 0.5094], ["Sb", "1d", 0.5, 0.5, 0.6637]], "relaxed_in": "r²SCAN+rVV10", "starting_structure": "a calculated one from the Alexandria database"}, "ground_state": {"method": "r²SCAN+rVV10", "program": "our DFT code", "energy_above_hull_meV_per_atom": 99, "magnetic_order": "none"}, "notes_on_the_results": {"notes": ["Part of Y 4d lies far down, among the s bands, which pull its lower mark down to −8.5 eV, so that isn't given as a value.", "Averaged over about 0.1 eV, the curve that gives the ranges' means has 0.012 at its own Fermi level, so the figures at the Fermi level depend much on how the states are smeared and sampled.", "Within 1.5 eV of the Fermi level the density of states, per eV and atom and averaged over about 0.1 eV, is highest (0.97) at the lower end of that range. Within 1.5 eV of the Fermi level it is lowest (0.012) at the Fermi level."]}, "run_times": {"this_property": ["Our DFT code, r²SCAN+rVV10 single point with density of states (4 atoms, 384 k-points, 2,475-point k-mesh for the density of states): 18 s on 16 vCPUs (AMD EPYC)."]}}